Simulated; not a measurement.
{"formula": "C10H7Cl2NO", "space_group": "P-1", "property": "electric field gradients and quadrupole couplings", "method": {"name": "r²SCAN+rVV10", "program": "dft", "known_error": "In our tests on 74 crystals, 83 quadrupole couplings of various elements lay typically 10% from the measured ones, and within 25% four times in five, though small ones can be far off."}, "notes": ["The gradients are for atoms at rest. Vzz is the tensor's principal value of largest size. A coupling is the size of eQVzz/h, for the isotope's tabulated quadrupole moment Q (Stone, IAEA, INDC(NDS)-0833, 2021). A site's number counts its element's sites in the structure's order.", "Our tests had no ²H, and no ¹⁴N in a molecule. Where water or a CH₃, NH₃ or NH₄ group turns, a measured coupling is an average, and can be far smaller.", "The remaining notes are on the crystal's structure and ground state.", "In a crystal of molecules, the gap in r²SCAN+rVV10 was typically 35 to 45% narrower than by G₀W₀ in our tests."], "caution": "Some of these results are doubtful; see the notes after them.", "structure": {"cell": {"a": 7.173, "b": 8.768, "c": 8.866, "alpha": 115.48, "beta": 102.98, "gamma": 104.95}, "sites": [["C", "2i", 0.2034, 0.4278, 0.2781], ["C", "2i", 0.2116, 0.7872, 0.1729], ["C", "2i", 0.2121, 0.698, 0.2732], ["C", "2i", 0.2306, 0.9657, 0.2506], ["C", "2i", 0.229, 0.7888, 0.4504], ["C", "2i", 0.2497, 0.0642, 0.4318], ["C", "2i", 0.2475, 0.9729, 0.5319], ["C", "2i", 0.2671, 0.0803, 0.7126], ["C", "2i", 0.2895, 0.331, 0.6698], ["C", "2i", 0.2875, 0.2599, 0.7847], ["H", "2i", 0.0744, 0.4153, 0.3244], ["H", "2i", 0.188, 0.2914, 0.182], ["H", "2i", 0.1975, 0.7098, 0.0345], ["H", "2i", 0.2336, 0.037, 0.1767], ["H", "2i", 0.2308, 0.7227, 0.529], ["H", "2i", 0.3002, 0.3429, 0.9218], ["H", "2i", 0.3517, 0.4983, 0.3937], ["O", "2i", 0.1971, 0.5233, 0.1821], ["N", "2i", 0.2716, 0.2424, 0.5031], ["Cl", "2i", 0.2674, 0.9853, 0.8477], ["Cl", "2i", 0.3225, 0.5618, 0.7597]], "relaxed_in": "r²SCAN+rVV10", "starting_structure": "a measured one from the Crystallography Open Database"}, "values": {"sites": {"C1": {"Vzz_1e21_V_per_m2": 4.7, "asymmetry": 0.03}, "C2": {"Vzz_1e21_V_per_m2": 2.82, "asymmetry": 0.35}, "C3": {"Vzz_1e21_V_per_m2": -3.44, "asymmetry": 0.03}, "C4": {"Vzz_1e21_V_per_m2": 2.78, "asymmetry": 0.31}, "C5": {"Vzz_1e21_V_per_m2": 1.52, "asymmetry": 0.38}, "C6": {"Vzz_1e21_V_per_m2": -2.14, "asymmetry": 0.81}, "C7": {"Vzz_1e21_V_per_m2": 2.14, "asymmetry": 0.38}, "C8": {"Vzz_1e21_V_per_m2": -3.64, "asymmetry": 0.49}, "C9": {"Vzz_1e21_V_per_m2": -2.81, "asymmetry": 0.62}, "C10": {"Vzz_1e21_V_per_m2": 1.94, "asymmetry": 0.43}, "H1": {"Vzz_1e21_V_per_m2": 2.71, "asymmetry": 0.07, "isotope": "2H", "quadrupole_coupling_size_MHz": 0.187, "highest_NQR_line_MHz": 0.143}, "H2": {"Vzz_1e21_V_per_m2": 2.83, "asymmetry": 0.09, "isotope": "2H", "quadrupole_coupling_size_MHz": 0.195, "highest_NQR_line_MHz": 0.151}, "H3": {"Vzz_1e21_V_per_m2": 2.87, "asymmetry": 0.07, "isotope": "2H", "quadrupole_coupling_size_MHz": 0.198, "highest_NQR_line_MHz": 0.152}, "H4": {"Vzz_1e21_V_per_m2": 2.91, "asymmetry": 0.06, "isotope": "2H", "quadrupole_coupling_size_MHz": 0.201, "highest_NQR_line_MHz": 0.154}, "H5": {"Vzz_1e21_V_per_m2": 2.89, "asymmetry": 0.1, "isotope": "2H", "quadrupole_coupling_size_MHz": 0.2, "highest_NQR_line_MHz": 0.155}, "H6": {"Vzz_1e21_V_per_m2": 2.83, "asymmetry": 0.08, "isotope": "2H", "quadrupole_coupling_size_MHz": 0.195, "highest_NQR_line_MHz": 0.151}, "H7": {"Vzz_1e21_V_per_m2": 2.7, "asymmetry": 0.07, "isotope": "2H", "quadrupole_coupling_size_MHz": 0.186, "highest_NQR_line_MHz": 0.143}, "O": {"Vzz_1e21_V_per_m2": 16.8, "asymmetry": 0.66, "isotope": "17O", "quadrupole_coupling_size_MHz": 10.4, "highest_NQR_line_MHz": 2.91}, "N": {"Vzz_1e21_V_per_m2": -9.02, "asymmetry": 0.08, "isotope": "14N", "quadrupole_coupling_size_MHz": 4.46, "highest_NQR_line_MHz": 3.44}, "Cl1": {"Vzz_1e21_V_per_m2": 34.9, "asymmetry": 0.15, "Vzz_axis": "towards a neighbouring C", "isotope": "35Cl", "quadrupole_coupling_size_MHz": 68.9, "highest_NQR_line_MHz": 34.6}, "Cl2": {"Vzz_1e21_V_per_m2": 33.6, "asymmetry": 0.15, "Vzz_axis": "towards a neighbouring C", "isotope": "35Cl", "quadrupole_coupling_size_MHz": 66.4, "highest_NQR_line_MHz": 33.3}}}, "ground_state": {"method": "r²SCAN+rVV10", "program": "dft", "energy_above_hull_meV_per_atom": 309, "magnetic_order": "none"}, "notes_on_the_results": {"notes": ["By Löwdin's projections, Cl1's p orbital along the axis of Vzz holds 1.28 electrons, and the two across it 1.93 each on average; Cl2's p orbital along the axis of Vzz holds 1.29 electrons, and the two across it 1.93 each on average. These counts move charge from anions to cations, so they compare only between sites with like neighbours, and to about 0.03 electron. In our tests such counts followed large changes of a gradient, but not always those of about 10%.", "Where the asymmetry is near 1, Vzz's sign and axis say little.", "The remaining notes are on the crystal's structure and ground state.", "Its volume ends 7% smaller than in the measured structure from which it began. The calculation leaves out thermal and zero-point expansion."]}, "run_times": {"this_property": ["r²SCAN+rVV10 single point with electric field gradients (42 atoms, 96 k-points): 19 s on 16 vCPUs (AMD EPYC).", "r²SCAN+rVV10 single point (42 atoms, 96 k-points): 32 s on 16 vCPUs (AMD EPYC).", "Together these used 14 vCPU-minutes."]}}